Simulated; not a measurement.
{"formula": "AgZnVO4", "space_group": "I-4", "property": "point defect", "of": {"defect": "Ag on Zn's site"}, "method": {"name": "HSE06 supercell at one k-point, with the atoms held where r²SCAN left them after a search in PBEsol, and corrected for its size", "program": "VASP 6.6.1, with our DFT code for the band gap and the permittivities, and pydefect 0.10.1 for the correction", "known_error": "This sort of defect wasn't checked systematically, but donors' levels deeper than 0.1 eV were 0.3 eV from measured ones on average, and anion vacancies' 0.5 eV; it binds localised holes less deeply than our study in r²SCAN, by up to 2 eV in the widest gaps."}, "notes": ["Charges from +1 to −3 were calculated, in a supercell of 56 atoms whose images lie 10.2 Å apart. There, at one mean-value k-point, away from Γ, VASP relaxed 16 defect structures with PBEsol, and then, with r²SCAN, the best at each charge that the defect held. A relaxation stops, often at its first step in the second functional, once it is predicted to gain under 4 meV more in the first or 8 meV in the second, and that gain is counted. One that runs out of steps may have up to 50 meV left. The size correction (after Kumagai and Oba) uses a static permittivity of 7.2 to 9.7 by axis.", "Where Ag has a partly filled d or f shell, its levels are less sure, since its structures and spins come from semilocal functionals, and a hybrid too can misplace such a shell.", "Only the nearest neighbours are listed, so longer bonds may be left out.", "In such a compound of V, HSE06's gap may be too wide as well as too narrow, and the levels' depths err with it.", "The remaining notes are on the crystal's structure and ground state.", "r²SCAN puts Cu's and Ag's filled d levels too high, so such a compound's gap is typically 0.8 to 1.5 eV too narrow, and can close."], "structure": {"cell": {"a": 5.113, "c": 8.162}, "sites": [["Ag", "2a", 0, 0, 0], ["Zn", "2b", 0, 0, 0.5], ["V", "2c", 0, 0.5, 0.25], ["O", "8g", 0.1582, 0.2746, 0.3704]], "relaxed_in": "r²SCAN", "starting_structure": "a calculated one from the Alexandria database"}, "values": {"host_band_gap_eV": 3.77, "stable_charges": [0, -1], "further_charges_may_be_stable": true, "transition_levels": [{"charges": "0/-1", "above_valence_band_eV": 1.19, "below_conduction_band_eV": 2.58}]}, "ground_state": {"method": "r²SCAN", "program": "our DFT code", "energy_above_hull_meV_per_atom": 19, "magnetic_order": "none"}, "notes_on_the_results": {"notes": ["VASP then ran HSE06 on two of the defect's structures and on the perfect cell, with the atoms held. Those are the states that were stable in r²SCAN or might become so, with any other spin that lay lowest in PBEsol but that neither of the two could hold, and the hybrid hasn't tested any other charge. The valence-band top is the perfect cell's highest level, moved by r²SCAN's step from its k-point to the true top, and the gap of 3.8 eV is HSE06's by our DFT code.", "As the Fermi level rises through the gap, the defect's charge goes from 0 to −1. (0/−1) lies 1.19 eV above the valence-band top and 2.58 eV below the conduction-band bottom. No positive state was found to be stable in the gap (but no starting structure put a second hole into the first one's distortion).", "Counting from the valence-band top, the study from r²SCAN's energies, in the same gap, has (0/−1) at 1.54 eV. That study's energy at a charge of 0 isn't plain r²SCAN's, whose self-interaction tends to spread a carrier. The trapped hole's energy is taken from its orbital, as calculated in the same structure without that carrier.", "At a charge of −1, it has 4 O at 2.22 Å, where Zn had 4 O at 1.94 Å. At a charge of 0, with one unpaired electron and 41% of the atoms' spin on one Ag, it has 4 O at 2.26 Å, where Zn had 4 O at 1.94 Å.", "With self-interaction taken out, the study in r²SCAN traps a hole 1.54 eV from the valence-band top, at a charge of 0. Methods can differ by half an eV or more on such a carrier, even on one structure."]}, "run_times": {"this_property": ["Our DFT code, r²SCAN single point (7 atoms, 5×5×5 k-mesh): 8 s on 4 vCPUs (Intel Xeon).", "Our DFT code, HSE06 single point with band energies (7 atoms, 5×5×5 k-mesh, bands at 3 k-points): 27 s on 16 vCPUs (AMD EPYC).", "Our DFT code, r²SCAN single point with band energies (7 atoms, 6×6×6 k-mesh, bands at 4 k-points): 11 s on 4 vCPUs (Intel Xeon).", "Our DFT code, r²SCAN DFPT Γ-point phonons, permittivity and Born charges with their ground state (7 atoms, 128 k-points, further k-points of its own for the field's response): 17 s on 16 vCPUs (AMD EPYC).", "pydefect, finite-size charge corrections, 21 runs: 2 to 4 s each on 4 vCPUs, summing to 54 s.", "Its runs, timed or not, include those on the perfect crystal, and the semilocal search for the defect's structures."]}}